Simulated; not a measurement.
{"formula": "La4CuTe3", "space_group": "Cmmm", "property": "magnetic moments under pressure", "method": {"name": "r²SCAN+rVV10, from cells of slightly less and more volume with the shape and atoms relaxed, at 0 K", "program": "dft", "known_error": "In our tests of r²SCAN on three strongly magnetic metals, the net moment's fall with pressure was within 12% of the measured one in two of them, but three times too small in YFe₂, and in 29 crystals whose d ln m/d ln V was 1 or more, another meta-GGA found no magnetic order in half, and typically differed by a factor of two in the rest."}, "notes": ["The values leave out spin–orbit coupling."], "caution": "The crystal's structure or ground state is in some doubt; see the notes after the results.", "structure": {"cell": {"a": 9.204, "b": 12.812, "c": 4.405}, "sites": [["La", "4g", 0.2711, 0, 0], ["La", "4j", 0, 0.2566, 0.5], ["Cu", "2c", 0.5, 0, 0.5], ["Te", "2d", 0, 0, 0.5], ["Te", "4e", 0.25, 0.25, 0]], "relaxed_in": "r²SCAN+rVV10", "starting_structure": "a guess, made by putting other elements into a known structure and scaling its cell"}, "values": {"log_moment_slope_with_log_volume": 1.24, "hydrostatic_bulk_modulus_GPa": 57.0}, "ground_state": {"method": "r²SCAN+rVV10", "program": "dft", "energy_above_hull_meV_per_atom": 53, "magnetic_order": "ferromagnetic", "kind_of_order_is_decided_in_this_method": false}, "notes_on_the_results": {"notes": ["With 2% less and more volume (steps of 0.02 in ln V), and the shape and atoms relaxed, in the same magnetic order, the pressure changes by +1.19 and −1.09 GPa, which is a bulk modulus of 57.0 GPa. Each 1% of volume changes a by 0.28%, b by 0.34% and c by 0.38%.", "The integral of the spin density's size, which is 0.13 μB per atom, changes by −2.79% when squeezed and by +2.16% when stretched, so d ln m/d ln V is 1.24. The net moment changes by −0.024 and +0.018 μB per formula unit.", "The remaining notes are on the crystal's structure and ground state.", "The magnetic order is undecided, since the lowest states are too close to rank with confidence. DFT often gives a metal weak moments that the real one lacks, so this one's may not be real."]}, "run_times": {"this_property": ["r²SCAN+rVV10 relaxation in a fixed cell, 6 runs (8 atoms, 336 k-points, spin-polarised): from 35 s (1 step) to 72 s (4 steps) on 16 vCPUs (Intel Xeon), summing to 5.8 min."]}}